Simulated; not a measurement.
{"formula": "Al2Te5", "space_group": "I4/m", "property": "lattice thermal conductivity", "of": {"temperature_K": 300}, "method": {"name": "the phonons' Boltzmann equation with three-phonon, four-phonon and isotope scattering, and wave-like tunnelling between branches, on forces from r²SCAN+rVV10", "program": "The DFT code, phono3py 4.13 and FourPhonon 1.3, with our own scripts for the force constants", "known_error": "In our test of r²SCAN near 300 K on 44 crystals that are bonded in three dimensions, it lay typically 13% above single crystals' measured values and 50% above polycrystals', and one in ten was off by a factor of 2."}, "notes": ["The conductivity is a mean over directions, for the perfect lattice as it is at 0 K, whether or not that survives to this temperature.", "The force constants were fitted to the forces in 148 randomly displaced supercells, with Born charges found by perturbation theory with r²SCAN.", "The strongest bonds set the cubic forces' share, which says little of a loosely held atom.", "The carriers' medians are weighted by the heat that each mode carries, and that of the free path needn't be the product of the other two. These medians follow whichever modes still carry the heat, so more scattering can raise them.", "Branches are counted from the lowest at each wavevector.", "The phonons' mesh has 1,782 wavevectors, and a listed mode's share of the heat is that of all its equivalent wavevectors together. The modes nearest Γ also stand for the longer waves that the mesh misses, so their shares, and those of the lowest frequencies, depend on the mesh.", "Tunnelling between branches is in the conductivity, and is left out of the shares of the heat and of the medians.", "The grains' walls are taken to scatter every phonon. The values by axis within one grain include tunnelling.", "An element's sites are numbered in the order in which the structure lists them.", "Wavevectors q are in the reciprocal axes of the conventional cell.", "The values leave out spin–orbit coupling.", "The remaining notes are on the crystal's structure and ground state.", "The gap in r²SCAN+rVV10 is typically 20 to 30% too narrow, by our tests.", "With spin–orbit coupling a gap in r²SCAN+rVV10 is usually too narrow, so it needn't be nearer the real one than the gap without."], "values": {"conductivity_W_per_m_K": 3.2, "conductivity_by_axis_W_per_m_K": {"a": 2.7, "b": 2.7, "c": 4.1}, "isotopically_pure_conductivity_W_per_m_K": 3.3, "conductivity_in_100_nm_grains_W_per_m_K": 1.9, "conductivity_by_axis_within_one_100_nm_grain_W_per_m_K": {"a": 1.6, "b": 1.6, "c": 2.5}, "frequency_below_which_heat_is_carried_in_100_nm_grains_cm-1": {"50%": 43, "90%": 121}, "percent_of_heat_by_the_lowest_three_branches_in_100_nm_grains": 64, "lattice_thermal_diffusivity_mm2_per_s": 2.6, "isochoric_heat_capacity_MJ_per_m3_K": 1.23, "heat_carriers": {"median_free_path_nm": 54, "median_speed_km_per_s": 1.7, "median_lifetime_ps": 28, "percent_of_heat_capacity_that_carries_half_the_heat": 1.1}, "frequency_below_which_heat_is_carried_cm-1": {"50%": 32, "90%": 91}, "percent_of_heat_by_frequency_cm-1": {"0 to 20": 27, "20 to 40": 35, "40 to 60": 16, "60 to 80": 9, "80 to 100": 3, "100 to 120": 3, "120 to 140": 2, "over 140": 5}, "percent_of_heat_by_branch": {"1": 24, "2": 24, "3": 29, "4": 3, "5": 4, "6": 1, "7 to 21": 15}, "modes_that_carry_the_most_heat": [{"branch": 3, "at": "q = (1/9, 0, 1/11)", "equivalent_wavevectors": 8, "frequency_cm-1": 21, "speed_km_per_s": 3.2, "lifetime_ps": 77, "percent_of_heat": 3.3}, {"branch": 2, "at": "q = (1/9, 0, 0)", "equivalent_wavevectors": 4, "frequency_cm-1": 9, "speed_km_per_s": 2.0, "lifetime_ps": 320, "percent_of_heat": 3.1}, {"branch": 3, "at": "q = (0, 0, 1/11)", "equivalent_wavevectors": 2, "frequency_cm-1": 16, "speed_km_per_s": 3.7, "lifetime_ps": 170, "percent_of_heat": 2.7}, {"branch": 3, "at": "q = (1/9, 0, 0)", "equivalent_wavevectors": 4, "frequency_cm-1": 14, "speed_km_per_s": 3.0, "lifetime_ps": 110, "percent_of_heat": 2.4}, {"branch": 1, "at": "q = (1/9, 0, 0)", "equivalent_wavevectors": 4, "frequency_cm-1": 8, "speed_km_per_s": 2.0, "lifetime_ps": 240, "percent_of_heat": 2.3}, {"branch": 1, "at": "q = (1/9, 0, 1/11)", "equivalent_wavevectors": 8, "frequency_cm-1": 11, "speed_km_per_s": 1.8, "lifetime_ps": 170, "percent_of_heat": 2.2}, {"branch": 2, "at": "q = (1/9, 0, 1/11)", "equivalent_wavevectors": 8, "frequency_cm-1": 14, "speed_km_per_s": 2.0, "lifetime_ps": 110, "percent_of_heat": 2.0}, {"branch": 3, "at": "q = (1/9, 1/9, 1/11)", "equivalent_wavevectors": 8, "frequency_cm-1": 24, "speed_km_per_s": 3.0, "lifetime_ps": 58, "percent_of_heat": 1.9}], "heat_capacity_weighted_anharmonic_linewidth_percent_of_frequency": 1.0, "cubic_forces_at_classical_thermal_displacements_percent_of_harmonic": 18, "four_phonon_percent_of_heat_carrying_phonons_scattering": 8, "tunnelling_percent_of_conductivity": 2}, "structure": {"cell": {"a": 8.051, "c": 6.874}, "sites": [["Al", "4d", 0, 0.5, 0.25], ["Te", "2a", 0, 0, 0], ["Te", "8h", 0.1827, 0.3299, 0]], "relaxed_in": "r²SCAN+rVV10", "starting_structure": "a calculated one from the Alexandria database"}, "ground_state": {"method": "r²SCAN+rVV10", "program": "dft", "energy_above_hull_meV_per_atom": 0, "magnetic_order": "none"}, "notes_on_the_results": {"notes": ["The conductivity would be 11% higher without four-phonon scattering, and unchanged in the relaxation-time approximation.", "Our own correction for the longest sound waves, which phono3py's mesh samples poorly, gives 11% of the conductivity.", "By the fitted force constants, the lowest optical mode at Γ is 74 cm⁻¹, moving the atoms mostly perpendicular to c, with 94% of its kinetic energy on Te (62% on Te2 and 31% on Te1); and the lowest mode of the waves that double the cell, at q = (1/2, 0, 1/2), is 37 cm⁻¹, moving the atoms mostly perpendicular to c, with 97% of its kinetic energy on Te (62% on Te2 and 35% on Te1). Under 40 cm⁻¹ the fit can be off by tens of cm⁻¹, and can hide a weak instability. A mode can be low because its atoms are heavy, so these shares needn't show which atom is held most loosely.", "A separate calculation of its harmonic spectrum, by frozen waves, found no imaginary mode at its own wavevectors."]}, "run_times": {"this_property": ["Drawing of randomly displaced supercells: 1 s on 4 vCPUs (AMD EPYC).", "r²SCAN+rVV10 single point, 110 runs: from 6 s (35 atoms, 2×2×2 k-mesh) to 22 s (21 atoms, 36 k-points) on 16 vCPUs, summing to 18 min.", "r²SCAN+rVV10 single point, 42 runs: from 11 s (21 atoms, 9 k-points) to 20 s (21 atoms, 12 k-points) on 4 vCPUs (AMD EPYC), summing to 12 min.", "r²SCAN DFPT permittivity and Born charges with their ground state (7 atoms, 4×4×4 k-mesh, 6×6×6 k-mesh for the density and further k-points of its own for the field's response): 31 s on 16 vCPUs (AMD EPYC).", "phono3py and FourPhonon, phonon Boltzmann transport with three-phonon scattering and randomly sampled four-phonon processes, after a fit of force constants to given forces (7 atoms, 1,782 three-phonon q-points): 5.0 min on 16 vCPUs (AMD EPYC).", "Together these used 7.1 vCPU-hours."]}}